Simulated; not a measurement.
{"property": "XPS core-level shifts at a defect", "host": "germanium", "formula": "Ge", "space_group": "Fd-3m", "defect": "N on a site of Ge next to a vacancy of Ge", "symbol": "N_Ge–v_Ge(-1)", "charge": -1, "series": ["Core-level shifts of N in germanium", "Core-level shifts of the host's atoms around a guest on a site of Ge next to a vacancy of Ge in germanium"], "method": "Every value is calculated by DFT, and not measured, in the plane-wave PAW program VASP 6.6.1. The cell has 216 sites, on the measured lattice (at 298 K, doi:10.1107/S0021889875010965), with one mean-value k-point, a cutoff of 410 eV, a finer grid for the density than usual and the PAW files Ge_GW and N. The Ge that gets a hole has Ge_d_GW instead, whose d shell is in the valence, both with the hole and without, but not in the relaxation or the table of atoms. The start is the lowest state of this charge in an earlier search of many sites, shapes and spins, in r²SCAN and HSE06. Its relaxation is in the meta-GGA r²SCAN, as a closed shell. That state's bonds, charges and core levels are used to choose at most three atoms, within 5.5 Å of the defect. On that structure, r²SCAN, the screened hybrid HSE06 and the GGA PBEsol give each one's binding energy as the difference of two total energies (ΔSCF), without and with a whole core hole. Its electron leaves the cell, the valence electrons relax, and the atoms and the other core electrons are held. The hole has no spin, and there is no spin–orbit coupling. Such an energy holds a constant of the PAW file, so only its shift is given, from a reference in the same supercell. Our own code aligns each cell with the perfect one by its far atoms' core levels, and takes out the potential of a charged defect's images, as Kumagai and Oba's point charges (Phys. Rev. B 89, 195205) in the crystal's calculated static permittivity. Bader charges are from critic2, with the smooth valence density summed in the whole density's basins, so they can differ from all-electron ones. The warm-ups start from neutral atoms' density, which in a charged cell draws a harmless warning from VASP's mixer (BRMIX).", "definitions": "A positive shift is to a higher binding energy. It's that between two peaks of one sample, with one Fermi level, in the limit of few defects. A defect that moves the Fermi level also moves all the peaks together, which isn't counted. A charged defect's own potential is counted, with no screening by free carriers or by a nearby defect of the other sign. The initial-state part is from the Kohn–Sham core level in the ground state, and the screening part is the rest, which is negative where the electrons screen the hole better than at the reference. The final state is the one that an SCF with a closed shell reached, and there are no satellites, widths or intensities. Few atoms lie beside a dilute defect, so a shift doesn't show that its peak could be seen. A small v is a vacancy.", "lab_check": "This method missed its lab check, whose mark was a mean miss of 25%. On 36 shifts of a host's atom with one or two known bonds changed, r²SCAN's mean miss was 0.63 eV, or 56% of the measured shifts' mean size (59% in HSE06 and 52% in PBEsol). Of the 34 that were measured at 0.3 eV or more, it gave 33 the right sign and 1 almost no shift, but it gave the smaller shift of Si–H in silicon the wrong sign. All are lines of O, C, Si, Ge or As, so no metal's line was checked, and none was measured at a lone defect in a bulk crystal. They are of the same bond at a surface, at an interface or in a film, where its strain, screening and charge differ. Our shift was too large in 13 of the 14 where our defect was charged (mostly O–H), and too small in 15 of the 22 where it was neutral. On 6 shifts between two forms of a guest, mostly in heavily doped or implanted samples, r²SCAN's mean miss was 2.55 eV (89%), with every sign right. Most of that miss is from two shifts in SiO₂ between forms of opposite charge, which it made about 2.5 times too large.", "known_error": "In our tests in r²SCAN, a cell about twice as large moved 35 shifts at 16 charged defects by a mean 0.02 eV (1.5% of their mean size) and at most 0.08, and 12 shifts at 6 neutral ones by a mean 0.04 eV (6%) and at most 0.15, at a deep defect in silicon. A cutoff of 600 eV with harder PAW files for the light elements moved 20 shifts by a mean 0.01 eV (0.7%). Like atoms' core levels in the perfect cells differ by up to 0.04 eV, and mostly by under 0.01, so a shift of under 0.1 eV means little. Searching 61 defects again, with three times the random moves, found a lower state at 7 of their 183 stable charges (4%).", "notes": ["In the search for starts, another spin was too close to this closed shell to tell which is lower.", "With one k-point, atoms that should be alike beside a deep defect in silicon can differ in their places and shifts, and the most shifted of them is the one given. This host's narrow gap probably gives it the same error."], "lines": [{"line": "N 1s", "atom": "N1", "which": "the defect's own N", "neighbours_in_r²SCAN": "3 Ge at 1.95 to 1.96 Å", "Bader_charge_in_r²SCAN_e": -1.37, "against": "the line of N_Ge(-1) in the same crystal", "shift_eV": {"r²SCAN": 0.31, "HSE06": 0.31, "PBEsol": 0.24}, "agreement_between_methods": "The three methods agree on the sign. They span 0.07 eV, or 24% of their mean size.", "parts_in_r²SCAN_eV": {"initial_state": 0.23, "screening": 0.08}, "alignment_and_images_included_in_r²SCAN_eV": -0.06, "reference_sites_in_r²SCAN": [{"neighbours": "3 Ge at 1.94 to 1.95 Å", "Bader_charge_e": -1.38}]}, {"line": "Ge 2p", "atom": "Ge2", "which": "the Ge whose bonds the defect changes most, or one of several such, which is on or near a site of its own, 2.0 Å from the nearest part of the defect", "neighbours_in_r²SCAN": "1 N at 1.95 Å and 3 Ge at 2.47 to 2.53 Å", "Bader_charge_in_r²SCAN_e": 0.5, "against": "the line of Ge in the perfect crystal", "note": "With the hole the lowest empty level lies only 0.18 eV in PBEsol above the highest filled one, at this k-point. So some charge may have fallen towards that hole, or another final state may lie close by, and this shift is less sure.", "shift_eV": {"r²SCAN": 0.27, "HSE06": 0.29, "PBEsol": 0.23}, "agreement_between_methods": "The three methods agree on the sign. They span 0.06 eV, or 23% of their mean size.", "parts_in_r²SCAN_eV": {"initial_state": 0.13, "screening": 0.14}, "alignment_and_images_included_in_r²SCAN_eV": -0.22, "reference_sites_in_r²SCAN": [{"neighbours": "4 Ge at 2.45 Å", "Bader_charge_e": 0.0}]}, {"line": "Ge 2p", "atom": "Ge5", "which": "of the Ge at and around the defect, the one with the largest initial-state shift, which is on or near a site of its own, 2.0 Å from the nearest part of the defect", "neighbours_in_r²SCAN": "3 Ge at 2.49 to 2.50 Å", "Bader_charge_in_r²SCAN_e": 0.01, "against": "the line of Ge in the perfect crystal", "shift_eV": {"r²SCAN": -0.98, "HSE06": -0.98, "PBEsol": -0.86}, "agreement_between_methods": "The three methods agree on the sign. They span 0.12 eV, or 13% of their mean size.", "parts_in_r²SCAN_eV": {"initial_state": -0.96, "screening": -0.02}, "alignment_and_images_included_in_r²SCAN_eV": -0.22, "reference_sites_in_r²SCAN": [{"neighbours": "4 Ge at 2.45 Å", "Bader_charge_e": 0.0}]}], "structure_in_r²SCAN": {"shape": "One N lies 0.51 Å from a 4-fold site of Ge, with 3 Ge at 1.95 to 1.96 Å. A 4-fold site of Ge is empty, 2.96 Å from the N.", "largest_force_eV_per_Å": 0.03, "triplet_above_the_closed_shell_at_this_structure_and_k_point_eV": 0.31, "references": {"N_Ge(-1)": "One N lies 0.86 Å from a 4-fold site of Ge, with 3 Ge at 1.94 to 1.95 Å."}, "primitive_cell_Å": ["0.0000 2.8289 -2.8289", "-2.8285 -2.8288 0.0000", "0.0000 2.8289 2.8289"], "supercell_matrix": [[3, 6, 3], [3, 0, 3], [3, 0, -3]], "nearest_image_Å": 17}, "run_times": ["r²SCAN relaxation in VASP, with core levels and a triplet's single point, 2 runs (215 to 216 atoms): 1,896 to 2,238 s each on 16 vCPUs (AMD EPYC).", "r²SCAN relaxation of the perfect cell in VASP, with core levels (216 atoms): 403 s on 16 vCPUs (AMD EPYC).", "r²SCAN single point in VASP, and its Bader charges in critic2, 3 runs (215 to 216 atoms): 897 to 1,183 s each on 16 vCPUs (AMD EPYC, Intel Xeon).", "r²SCAN single points without a core hole and with each, in VASP, from a semilocal warm-up, 5 runs (215 to 216 atoms): 1,047 to 1,481 s each on 16 vCPUs (AMD EPYC).", "HSE06 single point without a core hole, in VASP, from a semilocal warm-up, 6 runs (215 to 216 atoms): 1,335 to 2,746 s each on 16 vCPUs (AMD EPYC, Intel Xeon).", "HSE06 single point with a core hole, in VASP, from a semilocal warm-up, 5 runs (215 to 216 atoms): 1,564 to 2,600 s each on 16 vCPUs (AMD EPYC).", "PBEsol single points without a core hole and with each, in VASP, from a semilocal warm-up, 5 runs (215 to 216 atoms): 379 to 1,002 s each on 16 vCPUs (AMD EPYC, Intel Xeon).", "PBEsol single point without a core hole, in VASP, from a semilocal warm-up (216 atoms): 180 s on 16 vCPUs (AMD EPYC)."]}